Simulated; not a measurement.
{"formula": "Ta4Mo3", "space_group": "C2/m", "property": "relaxed structure and formation energy", "method": {"name": "r²SCAN", "program": "dft", "known_error": "On alloys and other crystals with few anions or none in our tests, it missed measured formation enthalpies by 0.05 eV per atom and volumes by 1.5% on average. Its competing phases and elements may have used any of our builds. Put on one zero, their energies agreed within 0.13 meV per atom in nine of ten, but about one magnetic run in fifty ended in another state."}, "notes": ["A learned potential took the relaxation's first steps, and DFT finished it. No distortion of lower symmetry was looked for, except any that an order of spins or orbitals brings, so the crystal may be unstable against one.", "The values with spin–orbit coupling rest on a further run, with no atom moved. All the others leave it out.", "The hull is built from a list of measured and predicted phases of these elements, in the same method. Most of those were relaxed by a learned potential and then loosely by DFT, which in a few left the potential's cell as it was.", "In our tests the cohesive energies of 22 transition metals missed by 0.4 eV per atom on average, and a compound carries its elements' errors in proportion.", "The states at the Fermi level are averaged over about 0.1 eV.", "A label such as Ta1 counts that element's sites, in the structure's order.", "The formation energy is relative to bcc Ta and bcc Mo."], "values": {"formation_energy_eV_per_atom": -0.181, "energy_above_hull_meV_per_atom": 2, "cohesive_energy_eV_per_atom": 7.14, "band_gap_eV": 0.0, "states_at_fermi_level_per_eV_per_atom": 0.64, "unenhanced_sommerfeld_coefficient_mJ_per_K2_per_mol_of_atoms": 1.5, "density_g_per_cm3": 14.24, "volume_Å3_per_atom": 16.85, "magnetic_order": "none", "formation_energy_with_spin_orbit_eV_per_atom": -0.187, "band_gap_with_spin_orbit_eV": 0.0, "states_at_fermi_level_with_spin_orbit_per_eV_per_atom": 0.64, "dimensions_of_bonding": 3, "is_polar": false, "nearest_neighbours_Å": {"Mo–Mo": 2.73, "Ta–Mo": 2.75}, "neighbours": {"Ta1": "6 Mo (4 at 2.75 to 2.76 and 2 at 3.20 to 3.34 Å) and 8 Ta at 2.86 to 3.22 Å", "Ta2": "7 Mo (6 at 2.77 to 2.83 and 1 at 3.24 Å) and 7 Ta at 2.91 to 3.22 Å", "Mo1": "10 Ta (4 at 2.75, 4 at 2.78 and 2 at 3.34 Å) and 4 Mo (2 at 3.22 and 2 at 3.27 Å)", "Mo2": "6 Mo (2 at 2.73 and 4 at 3.22 to 3.31 Å) and 8 Ta (6 at 2.76 to 2.83 and 2 at 3.20 to 3.24 Å)"}, "lowest_mixture_of_other_formulas": [{"formula": "Ta3Mo2", "space_group": "R-3m", "share_of_atoms": 0.714, "formation_energy_eV_per_atom": -0.177, "structure_is_from": "Alexandria"}, {"formula": "TaMo", "space_group": "Pm-3m", "share_of_atoms": 0.286, "formation_energy_eV_per_atom": -0.199, "structure_is_from": "OQMD"}], "energy_above_that_mixture_meV_per_atom": 2}, "structure": {"cell": {"a": 10.329, "b": 3.22, "c": 7.158, "beta": 97.66}, "sites": [["Ta", "4i", 0.2946, 0, 0.8563], ["Ta", "4i", 0.4317, 0, 0.288], ["Mo", "2a", 0, 0, 0], ["Mo", "4i", 0.1474, 0, 0.4338]], "relaxed_in": "r²SCAN", "before_relaxation": {"source": "a calculated one from the Alexandria database", "space_group": "C2/m", "cell": {"a": 10.383, "b": 3.226, "c": 7.205, "beta": 98.04}, "sites": [["Ta", "4i", 0.2938, 0, 0.8567], ["Ta", "4i", 0.4314, 0, 0.2881], ["Mo", "2a", 0, 0, 0], ["Mo", "4i", 0.147, 0, 0.4335]]}}, "notes_on_the_results": {"notes": ["Another structure of this formula, one from Alexandria in space group I4/mmm, lies 1 meV per atom above the crystal, which counts as a tie, and has nearly the same volume.", "The relaxed crystal is itself among the listed phases, one from Alexandria.", "No lower state came from starting with parallel or opposed spins."]}, "run_times": {"relaxation_and_ground_state": ["The learned potential PET-MAD, first guess at the structure, which DFT may not use (7 atoms): 16 s on 4 vCPUs (AMD EPYC).", "r²SCAN single point, 9 runs (7 atoms): from 5 s (324 k-points, light settings) to 36 s (324 k-points, spin-polarised, light settings) on 4 vCPUs, summing to 2.4 min.", "r²SCAN single point, 2 runs (spin-polarised, light settings): 3 s (14 atoms, 200 k-points) and 3 s (7 atoms, 324 k-points) on one H100 GPU.", "r²SCAN single point (14 atoms, 162 k-points, spin-polarised, light settings): 42 s on 16 vCPUs (AMD EPYC).", "r²SCAN relaxation (7 atoms, 400 k-points, 6 steps): 14 s on 4 vCPUs (AMD EPYC 9R45).", "r²SCAN relaxation (7 atoms, 800 k-points, 5 steps): 14 s on 16 vCPUs (AMD EPYC).", "r²SCAN single point with band energies (7 atoms, 384 k-points, bands at 514 k-points): 53 s on 4 vCPUs (Intel Xeon Platinum 8259CL).", "r²SCAN single point with density of states (7 atoms, 162 k-points, 1,296-point k-mesh for the density of states): 13 s on 4 vCPUs (Intel Xeon 6975P-C).", "r²SCAN+SOC single point with density of states (7 atoms, 162 k-points, 1,296-point k-mesh for the density of states): 24 s on 16 vCPUs (AMD EPYC).", "Together these used 37 vCPU-minutes and 6 s of an H100."]}}